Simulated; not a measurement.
{"series": "elimination from an adsorbed fragment, as the crystal changes (reaction: SiH₂Cl* + H* → SiH₂* + HCl(g); face: (001)-2×1; cover of the other sites: H; site: the two atoms of one dimer)", "what_changes": "the crystal", "about": "These values are gathered from the members' own records, and the series may have further members that aren't given here. A pair of members is compared in the methods that have both. The methods disagree on it if two put it in opposite orders, each by more than any stated margin, and it's otherwise too close to tell if one is within that margin. Signs are counted likewise. A percentage is null where the mean size is within the margin. Agreement between methods doesn't show that they're right.", "quantities": [{"quantity": "the barrier from the lowest earlier minimum on the surface to the saddle, in eV", "methods_and_checks": [{"for": ["3C-SiC, at the two atoms of one dimer (Si–SiH₂Cl and Si–H)", "Ge, at the two atoms of one dimer (Ge–SiH₂Cl and Ge–H)"], "about": "Plane-wave PAW DFT on slabs in the DFT code, with no zero-point terms. A learned potential proposed the structures, r²SCAN+rVV10 converged them, and any other method is a single point on those. This sort of step hasn't been checked against measurements. Where 17 of our saddles' energies from the gas were set against experiments, mostly for small molecules on silicon and metals, r²SCAN+rVV10 was off by 0.38 eV on average (70% of their mean size), and too low in 16. On the same structures the error was 0.30 eV (55%) in rev-vdW-DF2, 0.28 eV (51%) in RPBE. RPBE has no dispersion term, so can put a state that dispersion binds, as it does a large adsorbed molecule, far too high. The methods' agreement is therefore also counted without it."}, {"for": ["Si, at the two atoms of one dimer (Si–SiH₂Cl and Si–H)"], "about": "Plane-wave PAW DFT on slabs in the DFT code, with no zero-point terms. A learned potential proposed the structures, r²SCAN+rVV10 converged them, and any other method is a single point on those. This sort of step hasn't been checked against measurements. Where 17 of our saddles' energies from the gas were set against experiments, mostly for small molecules on silicon and metals, r²SCAN+rVV10 was off by 0.38 eV on average (70% of their mean size), and too low in 16. On the same structures the error was 0.30 eV (55%) in rev-vdW-DF2, 0.28 eV (51%) in RPBE. RPBE has no dispersion term, so can put a state that dispersion binds, as it does a large adsorbed molecule, far too high. The methods' agreement is therefore also counted without it. A value “on a cluster” is a hybrid's on the slab, corrected to the named method on a cluster that is cut from it, and so isn't independent of that hybrid's."}], "members": [{"member": "3C-SiC, at the two atoms of one dimer (Si–SiH₂Cl and Si–H)", "note": "Its own record lists a doubt.", "r²SCAN+rVV10": 2.75, "HSE06-D3(BJ)": 2.87, "rev-vdW-DF2": 2.53, "RPBE": 2.62, "ωB97M-V": 3.18}, {"member": "Ge, at the two atoms of one dimer (Ge–SiH₂Cl and Ge–H)", "note": "Its value was withheld."}, {"member": "Si, at the two atoms of one dimer (Si–SiH₂Cl and Si–H)", "r²SCAN+rVV10": 2.59, "CCSD(T) on a cluster": 3.0, "HSE06-D3(BJ)": 2.63, "rev-vdW-DF2": 2.46, "RPBE": 2.46, "ωB97M-V": 2.97}], "agreement": {"margin": 0.03, "all methods but RPBE and CCSD(T) on a cluster": {"on_each_member's_sign": {"agree": 2, "disagree": 0}, "on_each_pair's_order": {"agree": 1, "disagree": 0}}, "all methods": {"on_each_member's_sign": {"agree": 2, "disagree": 0}, "on_each_pair's_order": {"agree": 1, "disagree": 0}}, "HSE06-D3(BJ) against r²SCAN+rVV10": {"on_each_member's_sign": {"agree": 2, "disagree": 0}, "on_each_pair's_order": {"agree": 1, "disagree": 0}, "mean_difference": 0.08, "mean_absolute_difference_as_percent_of_the_mean_size": 3.0, "mean_absolute_difference_in_changes_between_members_as_percent_of_their_mean_size": 50.0}, "rev-vdW-DF2 against r²SCAN+rVV10": {"on_each_member's_sign": {"agree": 2, "disagree": 0}, "on_each_pair's_order": {"agree": 1, "disagree": 0}, "mean_difference": -0.175, "mean_absolute_difference_as_percent_of_the_mean_size": 6.6, "mean_absolute_difference_in_changes_between_members_as_percent_of_their_mean_size": 56.3}, "ωB97M-V against r²SCAN+rVV10": {"on_each_member's_sign": {"agree": 2, "disagree": 0}, "on_each_pair's_order": {"agree": 1, "disagree": 0}, "mean_difference": 0.405, "mean_absolute_difference_as_percent_of_the_mean_size": 15.2, "mean_absolute_difference_in_changes_between_members_as_percent_of_their_mean_size": 31.2}, "RPBE against r²SCAN+rVV10": {"on_each_member's_sign": {"agree": 2, "disagree": 0}, "on_each_pair's_order": {"agree": 1, "disagree": 0}, "mean_difference": -0.13, "mean_absolute_difference_as_percent_of_the_mean_size": 4.9, "mean_absolute_difference_in_changes_between_members_as_percent_of_their_mean_size": 0.0}}}, {"quantity": "the largest rise on the whole way from the reactants to the products, any desorption included, in eV", "methods_and_checks": [{"for": ["3C-SiC, at the two atoms of one dimer (Si–SiH₂Cl and Si–H)", "Ge, at the two atoms of one dimer (Ge–SiH₂Cl and Ge–H)"], "about": "Plane-wave PAW DFT on slabs in the DFT code, with no zero-point terms. A learned potential proposed the structures, r²SCAN+rVV10 converged them, and any other method is a single point on those. This sort of step hasn't been checked against measurements. Where 17 of our saddles' energies from the gas were set against experiments, mostly for small molecules on silicon and metals, r²SCAN+rVV10 was off by 0.38 eV on average (70% of their mean size), and too low in 16. On the same structures the error was 0.30 eV (55%) in rev-vdW-DF2, 0.28 eV (51%) in RPBE. RPBE has no dispersion term, so can put a state that dispersion binds, as it does a large adsorbed molecule, far too high. The methods' agreement is therefore also counted without it."}, {"for": ["Si, at the two atoms of one dimer (Si–SiH₂Cl and Si–H)"], "about": "Plane-wave PAW DFT on slabs in the DFT code, with no zero-point terms. A learned potential proposed the structures, r²SCAN+rVV10 converged them, and any other method is a single point on those. This sort of step hasn't been checked against measurements. Where 17 of our saddles' energies from the gas were set against experiments, mostly for small molecules on silicon and metals, r²SCAN+rVV10 was off by 0.38 eV on average (70% of their mean size), and too low in 16. On the same structures the error was 0.30 eV (55%) in rev-vdW-DF2, 0.28 eV (51%) in RPBE. RPBE has no dispersion term, so can put a state that dispersion binds, as it does a large adsorbed molecule, far too high. The methods' agreement is therefore also counted without it. A value “on a cluster” is a hybrid's on the slab, corrected to the named method on a cluster that is cut from it, and so isn't independent of that hybrid's."}], "members": [{"member": "3C-SiC, at the two atoms of one dimer (Si–SiH₂Cl and Si–H)", "note": "Its own record lists a doubt.", "r²SCAN+rVV10": 2.75, "HSE06-D3(BJ)": 2.87, "rev-vdW-DF2": 2.53, "RPBE": 2.62, "ωB97M-V": 3.18}, {"member": "Ge, at the two atoms of one dimer (Ge–SiH₂Cl and Ge–H)", "note": "Its value was withheld."}, {"member": "Si, at the two atoms of one dimer (Si–SiH₂Cl and Si–H)", "r²SCAN+rVV10": 2.59, "CCSD(T) on a cluster": 3.0, "HSE06-D3(BJ)": 2.63, "rev-vdW-DF2": 2.46, "RPBE": 2.46, "ωB97M-V": 2.97}], "agreement": {"margin": 0.03, "all methods but RPBE and CCSD(T) on a cluster": {"on_each_member's_sign": {"agree": 2, "disagree": 0}, "on_each_pair's_order": {"agree": 1, "disagree": 0}}, "all methods": {"on_each_member's_sign": {"agree": 2, "disagree": 0}, "on_each_pair's_order": {"agree": 1, "disagree": 0}}, "HSE06-D3(BJ) against r²SCAN+rVV10": {"on_each_member's_sign": {"agree": 2, "disagree": 0}, "on_each_pair's_order": {"agree": 1, "disagree": 0}, "mean_difference": 0.08, "mean_absolute_difference_as_percent_of_the_mean_size": 3.0, "mean_absolute_difference_in_changes_between_members_as_percent_of_their_mean_size": 50.0}, "rev-vdW-DF2 against r²SCAN+rVV10": {"on_each_member's_sign": {"agree": 2, "disagree": 0}, "on_each_pair's_order": {"agree": 1, "disagree": 0}, "mean_difference": -0.175, "mean_absolute_difference_as_percent_of_the_mean_size": 6.6, "mean_absolute_difference_in_changes_between_members_as_percent_of_their_mean_size": 56.3}, "ωB97M-V against r²SCAN+rVV10": {"on_each_member's_sign": {"agree": 2, "disagree": 0}, "on_each_pair's_order": {"agree": 1, "disagree": 0}, "mean_difference": 0.405, "mean_absolute_difference_as_percent_of_the_mean_size": 15.2, "mean_absolute_difference_in_changes_between_members_as_percent_of_their_mean_size": 31.2}, "RPBE against r²SCAN+rVV10": {"on_each_member's_sign": {"agree": 2, "disagree": 0}, "on_each_pair's_order": {"agree": 1, "disagree": 0}, "mean_difference": -0.13, "mean_absolute_difference_as_percent_of_the_mean_size": 4.9, "mean_absolute_difference_in_changes_between_members_as_percent_of_their_mean_size": 0.0}}}, {"quantity": "the reaction energy, in eV", "methods_and_checks": [{"for": ["3C-SiC, at the two atoms of one dimer (Si–SiH₂Cl and Si–H)", "Ge, at the two atoms of one dimer (Ge–SiH₂Cl and Ge–H)"], "about": "Plane-wave PAW DFT on slabs in the DFT code, with no zero-point terms. A learned potential proposed the structures, r²SCAN+rVV10 converged them, and any other method is a single point on those. This sort of step hasn't been checked against measurements. Where 17 of our saddles' energies from the gas were set against experiments, mostly for small molecules on silicon and metals, r²SCAN+rVV10 was off by 0.38 eV on average (70% of their mean size), and too low in 16. On the same structures the error was 0.30 eV (55%) in rev-vdW-DF2, 0.28 eV (51%) in RPBE. RPBE has no dispersion term, so can put a state that dispersion binds, as it does a large adsorbed molecule, far too high. The methods' agreement is therefore also counted without it."}, {"for": ["Si, at the two atoms of one dimer (Si–SiH₂Cl and Si–H)"], "about": "Plane-wave PAW DFT on slabs in the DFT code, with no zero-point terms. A learned potential proposed the structures, r²SCAN+rVV10 converged them, and any other method is a single point on those. This sort of step hasn't been checked against measurements. Where 17 of our saddles' energies from the gas were set against experiments, mostly for small molecules on silicon and metals, r²SCAN+rVV10 was off by 0.38 eV on average (70% of their mean size), and too low in 16. On the same structures the error was 0.30 eV (55%) in rev-vdW-DF2, 0.28 eV (51%) in RPBE. RPBE has no dispersion term, so can put a state that dispersion binds, as it does a large adsorbed molecule, far too high. The methods' agreement is therefore also counted without it. A value “on a cluster” is a hybrid's on the slab, corrected to the named method on a cluster that is cut from it, and so isn't independent of that hybrid's."}], "members": [{"member": "3C-SiC, at the two atoms of one dimer (Si–SiH₂Cl and Si–H)", "note": "Its own record lists a doubt.", "r²SCAN+rVV10": 2.72, "HSE06-D3(BJ)": 2.85, "rev-vdW-DF2": 2.49, "RPBE": 2.23, "ωB97M-V": 3.07}, {"member": "Ge, at the two atoms of one dimer (Ge–SiH₂Cl and Ge–H)", "note": "Its own record lists a doubt.", "r²SCAN+rVV10": 2.0, "HSE06-D3(BJ)": 2.04, "rev-vdW-DF2": 1.85, "RPBE": 1.65, "ωB97M-V": 2.16}, {"member": "Si, at the two atoms of one dimer (Si–SiH₂Cl and Si–H)", "r²SCAN+rVV10": 2.15, "CCSD(T) on a cluster": 2.24, "HSE06-D3(BJ)": 2.18, "rev-vdW-DF2": 2.07, "RPBE": 1.83, "ωB97M-V": 2.3}], "agreement": {"margin": 0.03, "all methods but RPBE and CCSD(T) on a cluster": {"on_each_member's_sign": {"agree": 3, "disagree": 0}, "on_each_pair's_order": {"agree": 3, "disagree": 0}}, "all methods": {"on_each_member's_sign": {"agree": 3, "disagree": 0}, "on_each_pair's_order": {"agree": 3, "disagree": 0}}, "HSE06-D3(BJ) against r²SCAN+rVV10": {"on_each_member's_sign": {"agree": 3, "disagree": 0}, "on_each_pair's_order": {"agree": 3, "disagree": 0}, "mean_difference": 0.0667, "mean_absolute_difference_as_percent_of_the_mean_size": 2.9, "mean_absolute_difference_in_changes_between_members_as_percent_of_their_mean_size": 13.9}, "rev-vdW-DF2 against r²SCAN+rVV10": {"on_each_member's_sign": {"agree": 3, "disagree": 0}, "on_each_pair's_order": {"agree": 3, "disagree": 0}, "mean_difference": -0.153, "mean_absolute_difference_as_percent_of_the_mean_size": 6.7, "mean_absolute_difference_in_changes_between_members_as_percent_of_their_mean_size": 20.8}, "ωB97M-V against r²SCAN+rVV10": {"on_each_member's_sign": {"agree": 3, "disagree": 0}, "on_each_pair's_order": {"agree": 3, "disagree": 0}, "mean_difference": 0.22, "mean_absolute_difference_as_percent_of_the_mean_size": 9.6, "mean_absolute_difference_in_changes_between_members_as_percent_of_their_mean_size": 27.8}, "RPBE against r²SCAN+rVV10": {"on_each_member's_sign": {"agree": 3, "disagree": 0}, "on_each_pair's_order": {"agree": 3, "disagree": 0}, "mean_difference": -0.387, "mean_absolute_difference_as_percent_of_the_mean_size": 16.9, "mean_absolute_difference_in_changes_between_members_as_percent_of_their_mean_size": 23.6}}}]}